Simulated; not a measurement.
{"formula": "Li2HPO3·H2O", "space_group": "P2_1/c", "property": "doping limits", "method": {"name": "r²SCAN+rVV10 supercells of the charged native defects, at one k-point, corrected for their size, and set against HSE06's band edges", "program": "VASP 6.6.1, with our DFT code for the band edges and the permittivity, and pydefect 0.10.1 for the correction", "known_error": "Where two crystals' limits differed by 0.75 eV or more, the one with the lower value had reached the higher measured carrier density in 26 of 26 p-type pairs, mostly against three oxides, and 36 of 47 n-type ones, and in wide gaps the limits can be too hopeful by 0.7 eV or more."}, "notes": ["A limit is the Fermi level at which the first of these native defects costs nothing, and says nothing of whether a dopant dissolves or is shallow.", "The remaining notes are on the crystal's structure and ground state.", "The gap in r²SCAN+rVV10 is typically 20 to 30% too narrow, by our tests."], "values": {"host_band_gap_eV": 7.91, "p_type_limit_above_valence_band_eV": null, "n_type_limit_below_conduction_band_eV": null, "growth_for_these_limits": "the one that needs the least gas", "are_only_lower_bounds": true}, "structure": {"cell": {"a": 4.985, "b": 8.975, "c": 16.646, "beta": 93.41}, "sites": [["Li", "4e", 0.1771, 0.1478, 0.0468], ["Li", "4e", 0.1887, 0.6796, 0.6114], ["Li", "4e", 0.3047, 0.6686, 0.9461], ["Li", "4e", 0.3069, 0.1569, 0.4399], ["H", "4e", 0.0755, 0.7358, 0.2511], ["H", "4e", 0.2271, 0.0111, 0.8078], ["H", "4e", 0.2271, 0.0632, 0.288], ["H", "4e", 0.3062, 0.0225, 0.6818], ["H", "4e", 0.2884, 0.0802, 0.1984], ["H", "4e", 0.3886, 0.7341, 0.2426], ["P", "4e", 0.2002, 0.0113, 0.602], ["P", "4e", 0.3023, 0.0019, 0.8905], ["O", "4e", 0.1054, 0.5066, 0.8952], ["O", "4e", 0.18, 0.6394, 0.4222], ["O", "4e", 0.185, 0.1425, 0.9276], ["O", "4e", 0.2238, 0.7112, 0.7281], ["O", "4e", 0.2623, 0.1378, 0.2473], ["O", "4e", 0.3021, 0.1481, 0.5581], ["O", "4e", 0.3106, 0.6331, 0.0671], ["O", "4e", 0.3907, 0.0002, 0.1028]], "relaxed_in": "r²SCAN+rVV10", "starting_structure": "a calculated one from the Materials Project"}, "ground_state": {"method": "r²SCAN+rVV10", "program": "our DFT code", "energy_above_hull_meV_per_atom": 18, "magnetic_order": "none"}, "notes_on_the_results": {"notes": ["The limits are from vacancies of Li, H, P and O; the vacancy of a whole PHO₃ ion; interstitial Li, H, P and O; the antisites O on Li, O on H, O on P, Li on O, H on O, P on O, P on Li, P on H, Li on P and H on P. Of the sites of Li, H and O, only three each were calculated. Net charges are in brackets, with any spin. With its electrons paired, each is taken at its usual charges, or, if it has none, at growing charges of both signs, up to one that is too great for it, and beyond 4 only as far as its ions' full charges lead. Unpaired electrons are tried where one of those states has a level for them. A listed state needn't be the defect's stable one anywhere in the gap, and at a high charge may include carriers that the host traps beside it. No molecular ion was calculated as an interstitial. The supercell has 160 atoms, and its images lie 10.0 Å apart. There, at one mean-value k-point, away from Γ, VASP relaxed 189 defect structures with PBEsol, and then, with r²SCAN+rVV10, each defect's best at each charge that it held. A relaxation stops, often at its first step in the second functional, once it is predicted to gain under 4 meV more in the first or 8 meV in the second, and that gain is counted. One that runs out of steps may have up to 50 meV left. The size correction (after Kumagai and Oba) uses a static permittivity of 4.0 to 5.9 by axis.", "Aligned by the mean electrostatic potential, HSE06's valence-band top lies 0.72 eV below r²SCAN+rVV10's, and its conduction-band bottom 0.39 eV above r²SCAN+rVV10's, whose gap is 6.81 eV with the supercell's settings. HSE06 can make a gap this wide too narrow, and both limits too hopeful. In our tests the limits were up to 0.7 eV too hopeful in main-group oxides and nitrides, and the gaps fell shortest in salts, while those of titanates and a tantalate were about right. The chemical potentials are bounded by the crystal's competing phases, calculated in our DFT code with r²SCAN+rVV10 at 0 K, and by H₂ and O₂ at 1000 K and 1 bar, with free energies from CODATA and the NIST-JANAF tables. Any lower form of its own formula is ignored. These energies put the crystal 17 meV per atom above its competing phases of other formulas, which is within the functional's error, so it is taken as level with them, which narrows the chemical potentials' range or fixes them.", "p-type limit: not settled, since a calculation gave no energy for interstitial P (3+) and the atoms didn't settle around one form of the O vacancy (2+), which might pin first. The structures that did settle put it at 2.89 eV or more, counted from the valence-band top into the gap. With the Fermi level at that value, H on O (+) costs nothing. This is with chemical potentials, counted from the elements at 0 K, of −2.54 eV for Li, 0.00 eV for H, −0.53 eV for P and −3.20 eV for O, in equilibrium with solid Li₃PO₄ from the Materials Project, solid LiH₂PO₄ from the Materials Project and solid H₂O from the Materials Project. By these energies the crystal can't form from H₂ and O₂ at 1000 K and 1 bar (−0.71 eV for H and −1.10 eV for O), so the growth that needs the least of those gases is taken, whether or not it is the best. For p-type doping it is usually the worst.", "In that growth, with the Fermi level at the valence-band top, the formation energies, in the order in which the donors would pin it, are −2.89 eV for H on O (+), −2.61 eV for interstitial H (+), −2.50 eV for O on H (+), −2.41 eV for interstitial Li (+), −2.24 eV for Li on O (+), −3.71 eV for P on H (2+), −3.27 eV for P on Li (2+), −3.16 eV for the O vacancy (2+), −2.89 eV for the PHO₃ vacancy (2+), −3.97 eV for P on Li (3+, spin 1/2), −1.65 eV for P on O (2+, spin 1/2), −0.35 eV for P on H (+, spin 1/2), −0.08 eV for the O vacancy (+, spin 1/2), 0.33 eV for P on O (+), 1.54 eV for the PHO₃ vacancy (+, spin 1/2), 10.63 eV for O on P (3+), 4.61 eV for O on Li (+, spin 1), 10.20 eV for O on P (2+, spin 1/2) and 10.50 eV for O on P (+). Where a defect costs more at a greater charge, by these energies it never takes that charge with the Fermi level in the gap. For a lower form of the PHO₃ vacancy (2+), O on H (3+), Li on O (3+), a lower form of P on O (+), P on O (3+), P on O (5+) and a lower form of P on Li (2+) there is only a rough estimate from PBEsol, by which each would pin the Fermi level later. H on O (+) has 1 H at 0.74 Å, where O had 2 H at 0.98 Å (of which 1 H is now 2.68 Å away), and one H atom has moved 1.9 Å away from the defect's site.", "n-type limit: not settled, since a calculation gave no energy for the P vacancy (3−), interstitial O (2−) and Li on P (2−), which might pin first. The structures that did settle put it at 3.29 eV or more, counted from the conduction-band bottom into the gap. With the Fermi level at that value, the Li vacancy (−) costs nothing. This is with chemical potentials, counted from the elements at 0 K, of −2.54 eV for Li, 0.00 eV for H, −0.11 eV for P and −3.31 eV for O, in equilibrium with solid Li₃PO₄ from the Materials Project, solid LiH₂PO₄ from the Materials Project and solid PH₃ from our own calculations. By these energies the crystal can't form from H₂ and O₂ at 1000 K and 1 bar (−0.71 eV for H and −1.10 eV for O), so the growth that needs the least of those gases is taken, whether or not it is the best. For p-type doping it is usually the worst.", "In that growth, with the Fermi level at the conduction-band bottom, the formation energies, in the order in which the acceptors would pin it, are −3.29 eV for the Li vacancy (−), −3.12 eV for O on H (−), −2.40 eV for the H vacancy (−), −2.34 eV for P on O (−), −4.91 eV for O on Li (3−), −4.16 eV for O on H (3−), −1.35 eV for interstitial H (−), −2.45 eV for H on P (2−), −2.35 eV for Li on O (3−), −1.03 eV for O on H (2−, spin 1/2), 0.20 eV for Li on O (−), 0.42 eV for Li on O (2−, spin 1/2), 0.97 eV for O on P (3−), 1.98 eV for O on Li (−), 4.34 eV for O on P (2−, spin 1/2), 2.40 eV for H on P (−, spin 1/2) and 7.09 eV for O on P (−). Where a defect costs more at a greater charge, by these energies it never takes that charge with the Fermi level in the gap. For O on Li (2−), a lower form of O on H (3−), a lower form of O on P (3−), O on P (5−), a lower form of H on P (2−) and P on O (3−) there is only a rough estimate from PBEsol, by which each would pin the Fermi level later. Around the Li vacancy (−), its 4 nearest O (at first 1.90 to 1.97 Å away) move about 0.2 Å outwards.", "O on Li (3+), O on H (2+) and Li on O (2+) are left out, since each doesn't hold that charge here, and takes electrons from the valence band or from distant atoms. O on Li (2+), P on Li (+) and P on H (3+) are left out, since each gave no energy, so a limit may in truth lie deeper in the gap. Whether a defect holds a charge was tested only in PBEsol or r²SCAN, so a state that is left out might be held with the Fermi level between r²SCAN's band edge and HSE06's. One of the runs for each of O on Li (3+), O on H (3+), O on P (3+), Li on O (3+), P on O (3+), P on O (5+), O on Li (3−), O on Li (2−), O on H (3−), O on P (5−) and O on P (2−, spin 1/2) gave no usable energy, so a cheaper form may have been missed."]}, "run_times": {"this_property": ["Our DFT code, r²SCAN single point, 2 runs (80 atoms): 9 s (16 k-points) and 26 s (60 k-points) on 16 vCPUs (AMD EPYC).", "Our DFT code, r²SCAN single point with band energies, 3 runs (80 atoms): from 11 s (16 k-points, bands at 5 k-points) to 33 s (16 k-points, bands at 44 k-points) on 16 vCPUs (AMD EPYC), summing to 57 s.", "Our DFT code, HSE06 single point with band energies (80 atoms, 8 k-points, bands at 2 k-points): 3.5 min on 32 vCPUs (AMD EPYC).", "Our DFT code, r²SCAN DFPT Γ-point phonons, permittivity and Born charges with their ground state (80 atoms, 16 k-points, further k-points of its own for the field's response): 4.7 min on 16 vCPUs (AMD EPYC).", "pydefect, finite-size charge corrections, 200 runs: 2 to 5 s each on 4 vCPUs, summing to 10 min.", "Our DFT code, r²SCAN DFPT permittivity and Born charges with their ground state (80 atoms, 16 k-points, further k-points of its own for the field's response): 35 s on 16 vCPUs (AMD EPYC).", "Our DFT code, RPA@r²SCAN dielectric matrix at one q-point with its ground state (80 atoms, 2 k-points, 3,101 empty bands, 100 eV screening cutoff): 5.7 min on 16 vCPUs (AMD EPYC).", "Our DFT code, DD-RSH-CAM single point (80 atoms, 8 k-points): 2.9 min on 32 vCPUs (AMD EPYC).", "Our DFT code, DD-RSH-CAM's screened stand-in single point with band energies (80 atoms, 8 k-points, bands at 2 k-points): 3.1 min on 32 vCPUs (AMD EPYC).", "Its runs, timed or not, include those on the perfect crystal, and any on an element, but not those behind its hull of competing phases."]}}